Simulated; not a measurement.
{"formula": "Cs2KTlCl4", "space_group": "P2/m", "property": "orbital make-up of the electronic states", "method": {"name": "r²SCAN+rVV10, with Löwdin's projections of the states", "program": "our DFT code", "known_error": "In our tests on 61 crystals, our DFT code and VASP agreed within 0.05 eV on a centre and 1 point on a share nine times in ten, but another choice of orbitals often changes a share by 10 to 60% of itself, and typically moves a centre by 0.1 eV, or by 0.3 for an early metal's d and 0.7 for a metal's p."}, "notes": ["Our DFT code projects the states on free atoms' orbitals, made orthogonal by Löwdin's method, and our own script averages over energy, so counts and shares are approximate.", "A shell's centre is the mean energy of the middle 80% of its filled states, over all its element's atoms, and its marks are the means around their 10% and 90% points. Its count includes its share of the bonds, so a formally empty shell has one too.", "Energies are from the valence-band top, and states are counted down to −17 eV. A shell may have gaps between its marks, so its centre is a mean and needn't be a level. Weight in a distant band can pull a mark far out, and the centre too.", "The shares of the highest filled and the lowest empty state are means over any states that are degenerate with them. Those within 0.3 eV can differ, since a flatter band nearby can outweigh that state.", "The rest of the states lies in shells that aren't named, such as most elements' outer s, or in no orbital, as between the atoms. Most metals' empty p shells aren't projected on, so their neighbours' counts and shares take in part of that weight.", "The empty d shell of Cs isn't projected on, so the other atoms' shares take in part of that weight.", "These states are calculated without spin–orbit coupling, which would split Cs 5p and Tl 6p.", "The remaining notes are on the crystal's structure and ground state.", "Without spin–orbit coupling, the gap in r²SCAN+rVV10 of a halide of Tl or Pb is typically about 10% too narrow.", "With spin–orbit coupling a gap in r²SCAN+rVV10 is usually too narrow, so it needn't be nearer the real one than the gap without."], "structure": {"cell": {"a": 8.077, "b": 4.647, "c": 8.118, "beta": 109.18}, "sites": [["Cs", "1a", 0, 0, 0], ["Cs", "1e", 0.5, 0.5, 0], ["K", "1f", 0, 0.5, 0.5], ["Tl", "1g", 0.5, 0, 0.5], ["Cl", "2m", 0.2368, 0, 0.7225], ["Cl", "2n", 0.2536, 0.5, 0.2751]], "relaxed_in": "r²SCAN+rVV10", "starting_structure": "a calculated one from the Alexandria database"}, "values": {"filled_shells": {"Cs 5p": {"electrons_per_atom": 6.0, "centre_eV": -6.87, "lower_mark_eV": -7.1, "upper_mark_eV": -6.6}, "K 3p": {"electrons_per_atom": 6.0, "centre_eV": -11.87, "lower_mark_eV": -11.9, "upper_mark_eV": -11.8}, "Tl 6s": {"electrons_per_atom": 1.9, "centre_eV": -2.97, "lower_mark_eV": -4.0, "upper_mark_eV": -0.1}, "Tl 6p": {"electrons_per_atom": 0.8, "centre_eV": null, "lower_mark_eV": null, "upper_mark_eV": -1.5}, "Cl 3p": {"electrons_per_atom": 5.7, "centre_eV": -1.4, "lower_mark_eV": -2.1, "upper_mark_eV": -0.9}}, "shares_within_0.3_eV_of_the_valence_band_top_percent": {"Cl 3p": 68, "Tl 6s": 29, "the rest": 3}, "shares_within_0.3_eV_of_the_conduction_band_bottom_percent": {"Tl 6p": 62, "Cl 3p": 5, "the rest": 32}, "shares_of_the_highest_filled_state_percent": {"Cl 3p": 68, "Tl 6s": 29, "the rest": 2}, "shares_of_the_lowest_empty_state_percent": {"Tl 6p": 59, "Cl 3p": 5, "the rest": 36}}, "ground_state": {"method": "r²SCAN+rVV10", "program": "our DFT code", "energy_above_hull_meV_per_atom": 39, "magnetic_order": "none"}, "notes_on_the_results": {"notes": ["Part of Tl 6p lies far down, among the s bands, which pull its lower mark down to −13.7 eV, and can pull its centre too, which comes out at −3.91 eV, so neither is given as a value.", "The highest energy at which Cs 5p holds most of the states is −6.67 eV, and the next band begins 2.65 eV above that. The highest energy at which K 3p holds most of the states is −11.77 eV, and the next band begins 2.25 eV above that."]}, "run_times": {"this_property": ["Our DFT code, r²SCAN+rVV10 single point with density of states (8 atoms, 96 k-points, 768-point k-mesh for the density of states): 31 s on 16 vCPUs (Intel Xeon)."]}}